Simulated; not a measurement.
{"subject": "4H-SiC with N on 2.78% of the Si sites (1.3×10²¹ cm⁻³)", "series": ["Dopants on 2.78% of the Si sites of 4H-SiC (1.3×10²¹ cm⁻³)", "N on Si in 4H-SiC"], "host": {"name": "4H-SiC", "space_group": "P6_3mc", "conventional_vectors_ang": {"a": [1.539, -2.665, 0.0], "b": [-3.078, 0.0, 0.0], "c": [0.0, 0.0, -10.077]}, "about": "Its lattice was relaxed beforehand in our DFT code, with r²SCAN.", "conduction_edge_at": "M", "valence_edge_at": "Γ"}, "cell": {"about": "One neutral dopant in a periodic cell with the undoped lattice, so the dopants form an ordered array, all of them substitutional, with no pairs, clusters or compensating defects. It doesn't show whether so much can be dissolved, or how much of it would be active in a real sample. In particular, one neutral dopant can't form a negative DX centre by taking another's electron.", "formula": "Si35C36N", "nearest_dopants_apart_ang": 9.2, "vectors_ang": [[9.233, 0.0, 0.0], [-4.617, 7.996, 0.0], [0.0, 0.0, 10.077]]}, "structure": {"method": "r²SCAN in VASP 6.6.1 (our patched build), on a k-mesh of 3×3×3, through Γ, with our own optimiser. PBEsol first relaxed 12 starts with no symmetry in a cell of 72 atoms: the dopant on each of the 2 distinct sites, and on the best one or two, with its neighbours moved out or in, with a bond broken in either of two ways, and shaken. r²SCAN then relaxed the lowest few there, each with the symmetry that it nearly had, and the best once more with no symmetry and a bond stretched. A form with less symmetry is taken only if it's lower by about 0.03 eV. In r²SCAN, a dopant whose valence differs from the replaced atom's began with a moment, and unless one is given lost it, or was lower without it. A hybrid's own relaxation, which wasn't run, might trap a carrier that this leaves free.", "site": "Si 2a, beside 4 C (quasi-cubic)", "point_group": "m", "keeps_the_site's_symmetry": false, "dopant's_move_ang": 0.3, "bonds_ang": ["C 1.593", "C 1.601", "C 1.601", "C 2.412"], "moment_bohr_magnetons": 1.0, "the_replaced_atom's_bonds_ang": ["C 1.883", "C 1.883", "C 1.883", "C 1.889"], "atoms_near_the_dopant_ang": ["N 0.000 0.000 0.000", "C 0.163 0.094 1.582", "C 0.171 -1.461 -0.631", "C -1.180 0.879 -0.631", "C 1.966 1.135 -0.816", "Si -2.829 0.110 -0.092", "Si -1.319 -2.504 -0.092", "Si -1.331 -0.769 2.395", "Si 1.755 -0.747 2.333", "Si 0.231 1.893 2.333", "Si 0.238 -1.578 -2.592", "Si -1.254 2.772 -0.098", "Si -1.247 0.995 -2.592", "Si 1.774 -2.472 -0.098", "C 0.274 0.158 -3.270", "Si 3.343 0.158 -0.129", "Si 1.809 2.816 -0.129", "Si 1.817 1.049 -2.637", "C -2.862 0.127 1.786", "C -1.321 -2.542 1.786", "C -2.860 -1.651 -0.728", "C -1.309 2.802 1.776", "C 1.772 -2.535 1.776", "C 3.312 0.139 1.760", "C 1.776 2.799 1.760", "C 3.320 -1.624 -0.738", "C 0.253 3.687 -0.738", "Si -2.847 1.907 2.407", "Si 0.228 -3.419 2.407", "Si -2.840 -1.639 -2.623"], "other_forms": [{"energy_over_it_eV": 0.02, "site": "Si 2b, beside 4 C (hexagonal)", "point_group": "m", "keeps_the_site's_symmetry": false, "dopant's_move_ang": 0.33, "bonds_ang": ["C 1.599", "C 1.600", "C 1.600", "C 2.431"], "moment_bohr_magnetons": 1.0}, {"energy_over_it_eV": 0.16, "site": "Si 2b, beside 4 C (hexagonal)", "point_group": "3m", "keeps_the_site's_symmetry": true, "dopant's_move_ang": 0.33, "bonds_ang": ["C 1.618", "C 1.618", "C 1.618", "C 2.411"], "moment_bohr_magnetons": 1.0}, {"energy_over_it_eV": 0.38, "site": "Si 2a, beside 4 C (quasi-cubic)", "point_group": "3m", "keeps_the_site's_symmetry": true, "dopant's_move_ang": 0.04, "bonds_ang": ["C 1.686", "C 1.807", "C 1.807", "C 1.807"], "moment_bohr_magnetons": 0.53}], "notes": ["Another site or form lies close, and the other methods might prefer it."]}, "lattice_strain": {"method": "r²SCAN in VASP 6.6.1 (our patched build): the doped cell's stress, less the undoped cell's and corrected for the plane waves' cutoff and the forces left on its atoms, over the host's stiffness. This is the strain that would free the cell, to first order, averaged over the dopant's orientations. It includes the free carriers' own effect. The bands below are at the undoped lattice, and the gap's further change is the undoped host's under this strain, in r²SCAN.", "known_error": "Against measured lattices, for 17 dopants in Si, Ge, diamond, GaAs, GaSb and two oxides, the median error in the strain over the dopants' density was 0.25 Å³, or 9%, with every sign right, which passed our check. In those oxides, Nb's in SrTiO₃ was 1% too large, and Sn's in In₂O₃ 37% too small. It has no layered host.", "mean_linear_strain_percent": -0.241, "by_axis_percent": {"across c": -0.136, "along c": -0.45}, "linear_strain_over_the_dopants'_density_ang3": -1.79, "gap's_further_change_eV": 0.023}, "bands": {"method": "Each method is a self-consistent run in VASP 6.6.1 (our patched build) on the structure above, with a Gaussian smearing of 0.08 eV and no spin–orbit coupling. Our own script unfolds its orbitals by projecting them on the host's Bloch states. A doped cell's band edge is where most of the weight of the host's edge state has gone, so the dopant's own states may lie in the gap beyond it. Where the dopant splits degenerate states, an edge or valley is the mean of those that fold onto one k-point of the cell. Changes are from the same cell with no dopant, and an edge's own shift is against the mean potential at the cores of the host's atoms beyond the dopant's neighbours. A share on an atom is that of the weight within all the atoms' spheres. Carriers count as free where over half of their orbital (or 35%, if that gives a whole number of them) lies on the host's few states nearest the edge, or nearly all on its nearest dozen, and the edge itself holds some. Two filled orbitals that share one such state evenly count as one. The plane waves reach 430 eV, with the PAW files C_GW, N_GW and Si_GW. The array folds host states near the conduction edge onto each other, and the dopant's self-consistent potential mixes them. The scattering potential is the root-mean-square matrix element between those that first become nearly level, about 0.40 eV from the edge and 0.79 Å⁻¹ apart, times the cell's volume. Where a second band is nearly level at the same wavevector, the mean includes the element with it too, which may be zero by symmetry. In the Born approximation the rate of scattering between them goes as its square. It isn't a mobility, and says nothing of scattering between other states. It's left out where the dopant mixes them strongly with further levels. Levels are from the doped cell's valence edge, and their ranges are over the k-points that were run. The dopant's own are the states with over a quarter of their weight on it, within the energies that were looked at. For these levels, an edge that isn't well defined is taken as the undoped cell's, aligned by the potential at the cores, or, in a cell with no free carriers or partly filled band, as its lowest empty level, if that is higher.", "known_error": "Which of a dopant's carriers are bound, and its own levels, weren't checked against measurements, and one dopant in a cell can't be a mixture of charge states. Mo on 6.25% of In₂O₃'s In sites has no free electrons here in HSE06, though measured Mo-doped films have 2 to 5×10²⁰ cm⁻³. In our tests on F in ZnO and Al in Si, a cutoff of 620 eV with finer grids moved the meta-GGAs' change of gap, Fermi level and mass by at most 1%. For Al in 54 atoms of Si, a finer k-mesh moved HSE06's by 3%, 1% and under 1%. The array's shape matters. For 147 dopants in two shapes of cell, scaled to one concentration, r²SCAN's change of gap differed by a median of 0.012 eV (28% of it), and for one in ten by over 0.04 eV, or more than its own size. ", "HSE06, a screened hybrid": {"k_mesh": "2×2×2, shifted off Γ", "spin": "It was started with a moment, and the array's moments are all parallel. An edge's level is the two spins' mean.", "outcome": "It gives no free carriers.", "moment_bohr_magnetons": {"cell": 1.0, "in_the_dopant's_sphere": 0.23, "in_its_neighbours'": 0.28}, "undoped_gap_eV": 3.137, "conduction_edge": {"shift_eV": -0.035, "weight_kept_percent": 61, "on_the_dopant_percent": 8.1, "split_in_the_minority_spin_between": [{"shift_eV": -0.326, "weight_percent": 34}, {"shift_eV": 0.048, "weight_percent": 27}, {"shift_eV": 0.316, "weight_percent": 38}], "minority_spin_over_majority_eV": -0.253}, "valence_edge": {"note": "It isn't well defined, since the dopant spreads its weight over levels that lie well apart.", "split_in_the_minority_spin_between": [{"shift_eV": -0.341, "weight_percent": 17}, {"shift_eV": 0.001, "weight_percent": 48}, {"shift_eV": 0.671, "weight_percent": 23}]}, "gap_between_the_cell's_filled_and_empty_bands_at_the_k_points_run_eV": 1.141, "conduction_band_at_the_level_that_one_electron_for_each_dopant_would_reach": {"slope_over_the_undoped_band's": 0.89, "at_each_pair_of_k_points": [0.96, 0.88, 0.86], "with_only_the_seven_nearest_put_down_to_the_array": 0.84, "with_the_array's_own_slowing": 0.78, "weight_kept_percent": 77, "on_the_dopant_percent": 5.0, "mostly_in_its_shell": "s", "on_the_replaced_atom_when_undoped_percent": 1.9}, "scattering_potential_for_electrons_eV_ang3": 80.0, "impurity_bands_in_the_gap": [{"spin": "minority", "range_at_its_few_k_points_eV": [-0.19, 0.67], "on_the_dopant_percent": 21, "on_its_neighbours_percent": 26, "can_hold_electrons": 1}, {"spin": "majority", "range_at_its_few_k_points_eV": [0.6, 1.11], "on_the_dopant_percent": 34, "on_its_neighbours_percent": 32, "can_hold_electrons": 1}, {"spin": "minority", "range_at_its_few_k_points_eV": [2.25, 2.95], "on_the_dopant_percent": 25, "on_its_neighbours_percent": 30, "can_hold_electrons": 1}], "dopant's_own_levels": [{"shell": "p", "spin": "majority", "range_at_its_few_k_points_eV": [0.9, 1.11], "on_the_dopant_percent": 34}], "energies_looked_at_eV": [-1.0, 6.3], "notes": ["Its k-mesh is too coarse to give a wide band's mean level or filling, and may part one such band into several entries."]}, "r²SCAN, a meta-GGA": {"k_mesh": "3×3×3, through Γ", "spin": "It was started with a moment, and the array's moments are all parallel. An edge's level is the two spins' mean.", "outcome": "It gives no free carriers.", "moment_bohr_magnetons": {"cell": 1.0, "in_the_dopant's_sphere": 0.23, "in_its_neighbours'": 0.27}, "undoped_gap_eV": 2.605, "conduction_edge": {"note": "It isn't well defined, since the dopant spreads its weight over levels that lie well apart.", "split_in_the_minority_spin_between": [{"shift_eV": -0.386, "weight_percent": 27}, {"shift_eV": -0.003, "weight_percent": 24}, {"shift_eV": 0.261, "weight_percent": 47}]}, "valence_edge": {"note": "It isn't well defined, since the dopant spreads its weight over levels that lie well apart.", "split_in_the_minority_spin_between": [{"shift_eV": -0.328, "weight_percent": 17}, {"shift_eV": 0.004, "weight_percent": 48}, {"shift_eV": 0.617, "weight_percent": 24}]}, "gap_between_the_cell's_filled_and_empty_bands_at_the_k_points_run_eV": 0.507, "conduction_band_at_the_level_that_one_electron_for_each_dopant_would_reach": {"slope_over_the_undoped_band's": 0.85, "at_each_pair_of_k_points": [0.99, 0.82, 0.79], "with_only_the_seven_nearest_put_down_to_the_array": 0.81, "with_the_array's_own_slowing": 0.73, "weight_kept_percent": 71, "on_the_dopant_percent": 6.5, "mostly_in_its_shell": "s", "on_the_replaced_atom_when_undoped_percent": 1.9}, "impurity_bands_in_the_gap": [{"spin": "minority", "range_at_its_few_k_points_eV": [-0.2, 0.62], "on_the_dopant_percent": 19, "on_its_neighbours_percent": 27, "can_hold_electrons": 1}, {"spin": "majority", "range_at_its_few_k_points_eV": [0.67, 1.14], "on_the_dopant_percent": 35, "on_its_neighbours_percent": 31, "can_hold_electrons": 1}, {"spin": "minority", "range_at_its_few_k_points_eV": [1.65, 2.34], "on_the_dopant_percent": 28, "on_its_neighbours_percent": 31, "can_hold_electrons": 1}], "dopant's_own_levels": [{"shell": "p", "spin": "majority", "range_at_its_few_k_points_eV": [0.67, 1.09], "on_the_dopant_percent": 35}], "energies_looked_at_eV": [-1.1, 5.6], "notes": ["Its k-mesh is too coarse to give a wide band's mean level or filling, and may part one such band into several entries."]}, "TASK, a meta-GGA made for band gaps": {"k_mesh": "3×3×3, through Γ", "spin": "It was started with a moment, and the array's moments are all parallel. An edge's level is the two spins' mean.", "outcome": "It gives no free carriers.", "moment_bohr_magnetons": {"cell": 1.0, "in_the_dopant's_sphere": 0.27, "in_its_neighbours'": 0.26}, "undoped_gap_eV": 2.955, "conduction_edge": {"note": "It isn't well defined, since the dopant spreads its weight over levels that lie well apart.", "split_in_the_minority_spin_between": [{"shift_eV": -0.571, "weight_percent": 20}, {"shift_eV": -0.014, "weight_percent": 14}, {"shift_eV": 0.205, "weight_percent": 64}]}, "valence_edge": {"note": "It isn't well defined, since the dopant spreads its weight over levels that lie well apart.", "split_in_the_minority_spin_between": [{"shift_eV": -0.342, "weight_percent": 17}, {"shift_eV": 0.02, "weight_percent": 48}, {"shift_eV": 0.653, "weight_percent": 24}]}, "gap_between_the_cell's_filled_and_empty_bands_at_the_k_points_run_eV": 0.501, "impurity_bands_in_the_gap": [{"spin": "minority", "range_at_its_few_k_points_eV": [-0.18, 0.65], "on_the_dopant_percent": 17, "on_its_neighbours_percent": 28, "can_hold_electrons": 1}, {"spin": "majority", "range_at_its_few_k_points_eV": [0.74, 1.25], "on_the_dopant_percent": 34, "on_its_neighbours_percent": 33, "can_hold_electrons": 1}, {"spin": "minority", "range_at_its_few_k_points_eV": [1.75, 2.43], "on_the_dopant_percent": 30, "on_its_neighbours_percent": 32, "can_hold_electrons": 1}], "dopant's_own_levels": [{"shell": "p", "spin": "majority", "range_at_its_few_k_points_eV": [0.74, 1.19], "on_the_dopant_percent": 34}, {"shell": "p", "spin": "minority", "range_at_its_few_k_points_eV": [2.09, 2.43], "on_the_dopant_percent": 30}], "energies_looked_at_eV": [-1.0, 6.3], "notes": ["Its k-mesh is too coarse to give a wide band's mean level or filling, and may part one such band into several entries."]}, "LAK, a meta-GGA made for gaps and bonding": {"k_mesh": "3×3×3, through Γ", "spin": "It was started with a moment, and the array's moments are all parallel. An edge's level is the two spins' mean.", "outcome": "It gives no free carriers.", "moment_bohr_magnetons": {"cell": 1.0, "in_the_dopant's_sphere": 0.24, "in_its_neighbours'": 0.27}, "undoped_gap_eV": 3.008, "conduction_edge": {"note": "It isn't well defined, since the dopant spreads its weight over levels that lie well apart.", "split_in_the_minority_spin_between": [{"shift_eV": -0.52, "weight_percent": 20}, {"shift_eV": -0.04, "weight_percent": 12}, {"shift_eV": 0.193, "weight_percent": 66}]}, "valence_edge": {"note": "It isn't well defined, since the dopant spreads its weight over levels that lie well apart.", "split_in_the_minority_spin_between": [{"shift_eV": -0.33, "weight_percent": 17}, {"shift_eV": 0.007, "weight_percent": 48}, {"shift_eV": 0.64, "weight_percent": 23}]}, "gap_between_the_cell's_filled_and_empty_bands_at_the_k_points_run_eV": 0.648, "conduction_band_at_the_level_that_one_electron_for_each_dopant_would_reach": {"slope_over_the_undoped_band's": 0.83, "at_each_pair_of_k_points": [1.0, 0.8, 0.77], "with_only_the_seven_nearest_put_down_to_the_array": 0.79, "with_the_array's_own_slowing": 0.69, "weight_kept_percent": 69, "on_the_dopant_percent": 7.8, "mostly_in_its_shell": "s", "on_the_replaced_atom_when_undoped_percent": 1.7}, "impurity_bands_in_the_gap": [{"spin": "minority", "range_at_its_few_k_points_eV": [-0.17, 0.64], "on_the_dopant_percent": 20, "on_its_neighbours_percent": 27, "can_hold_electrons": 1}, {"spin": "majority", "range_at_its_few_k_points_eV": [0.76, 1.25], "on_the_dopant_percent": 35, "on_its_neighbours_percent": 33, "can_hold_electrons": 1}, {"spin": "minority", "range_at_its_few_k_points_eV": [1.9, 2.54], "on_the_dopant_percent": 28, "on_its_neighbours_percent": 33, "can_hold_electrons": 1}], "dopant's_own_levels": [{"shell": "p", "spin": "majority", "range_at_its_few_k_points_eV": [0.76, 1.2], "on_the_dopant_percent": 35}, {"shell": "p", "spin": "minority", "range_at_its_few_k_points_eV": [2.22, 2.54], "on_the_dopant_percent": 29}], "energies_looked_at_eV": [-1.0, 6.0], "notes": ["Its k-mesh is too coarse to give a wide band's mean level or filling, and may part one such band into several entries."]}, "agreement": "The methods agree on the number of free carriers."}, "run_times": ["PBEsol relaxation of a doped cell in VASP, 12 runs (72 atoms): 264 to 1,174 s each on 8 vCPUs (AMD EPYC, Intel Xeon).", "r²SCAN relaxation of a doped cell in VASP, 6 runs (72 atoms): 530 to 2,357 s each on 32 vCPUs (AMD EPYC, Intel Xeon).", "r²SCAN bands of the doped cell in VASP (72 atoms): 518 s on 32 vCPUs (Intel Xeon).", "r²SCAN bands of the undoped cell in VASP (72 atoms): 254 s on 32 vCPUs (AMD EPYC).", "TASK bands of the doped cell in VASP (72 atoms): 626 s on 32 vCPUs (AMD EPYC).", "TASK bands of the undoped cell in VASP (72 atoms): 220 s on 32 vCPUs (AMD EPYC).", "LAK bands of the doped cell in VASP (72 atoms): 833 s on 32 vCPUs (AMD EPYC).", "LAK bands of the undoped cell in VASP (72 atoms): 433 s on 32 vCPUs (AMD EPYC).", "HSE06 bands of the doped cell in VASP (72 atoms): 4,881 s on 32 vCPUs (AMD EPYC).", "HSE06 bands of the undoped cell in VASP (72 atoms): 2,150 s on 32 vCPUs (AMD EPYC).", "r²SCAN stress of the doped cell in VASP (72 atoms): 893 s on 16 vCPUs (AMD EPYC).", "r²SCAN stress of the undoped cell in VASP (72 atoms): 300 s on 16 vCPUs (AMD EPYC)."]}